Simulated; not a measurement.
{"formula": "HfZn2", "space_group": "Fd-3m", "property": "relaxed structure and ground state", "method": {"name": "rev-vdW-DF2", "program": "VASP 6.6.1", "in_general": "The crystal is relaxed with density functional theory in VASP, a plane-wave PAW code, using rev-vdW-DF2, a nonlocal van der Waals functional, with spin. DFT starts from a learned potential's guess (PET-MAD or PET-OMat) where that lies near the starting structure, and from the starting structure too where the guess goes far. A few collinear magnetic orders are tried wherever a moment survives, and the relaxation keeps the starting symmetry unless such an order lowers it. All this is at 0 K, for perfectly ordered crystals, without zero-point energy, spin–orbit coupling or a Hubbard U. VASP gives the energies, forces and stresses, and our own optimiser moves the atoms and the cell, with the stress corrected for the finite cutoff."}, "caution": "Some of these results are doubtful; see the notes after them.", "values": {"volume_Å3_per_atom": 16.11, "density_g_per_cm3": 10.62, "formation_energy_eV_per_atom": -0.219, "band_gap_eV": 0.0, "magnetic_order": "ferromagnetic", "net_spin_moment_μB_per_formula_unit": 0.64, "largest_atomic_spin_moment_μB": 0.35}, "structure": {"origin_choice": 2, "cell": {"a": 7.286}, "sites": [["Hf", "8a", 0.125, 0.125, 0.125], ["Zn", "16d", 0.5, 0.5, 0.5]], "relaxed_in": "rev-vdW-DF2", "starting_structure": "a measured one from the Crystallography Open Database", "before_relaxation": {"space_group": "Fd-3m", "origin_choice": 2, "cell": {"a": 7.32}, "sites": [["Hf", "8a", 0.125, 0.125, 0.125], ["Zn", "16d", 0.5, 0.5, 0.5]]}}, "measured": ["Measured at an unlisted temperature: a = 7.320 Å (Zeitschrift für Naturforschung B 36, 1547, 1981; COD 7221109). The relaxed volume is 1.4% smaller."], "notes_on_the_results": {"notes": ["Relaxed HfZn₂: space group Fd-3m, 6 atoms in the primitive cell, 16.11 Å³ per atom, 10.62 g/cm³", "Neighbours: Hf has 12 Zn at 3.02 Å and 4 Hf at 3.15 Å. Zn has 6 Zn at 2.58 Å and 6 Hf at 3.02 Å [icosahedron].", "Formation energy: −0.219 eV per atom, from hcp Hf (space group P6_3/mmc) and hcp Zn (space group P6_3/mmc).", "Magnetism: ferromagnetic, with a net moment of 0.64 μB per formula unit (μ₀M = 0.155 T). The moments within atomic spheres, whose radii are about 0.4 of each atom's shortest bond and so grow with it, are Hf 0.35 μB. DFT often gives a metal weak moments that the real one lacks, so these may not be real.", "This is the lowest state found from seven collinear starts. On the structure relaxed from parallel spins, rougher runs with fewer k-points give the states these energies in meV per Hf, by the share of Hf–Hf pairs that are opposed: parallel, 0; 1/4 at 3.15 Å and 3/4 at 6.04 Å (0.2 μB on Hf), +11.0; 1/4 at 3.15 Å and 7/12 at 6.04 Å (0.2 μB on Hf), +12.5; no moments, +15.0. With each relaxed and with the full k-points, the best other state lies 10.2 meV per Hf higher.", "Band gap (rev-vdW-DF2): none, so it is a metal. The density of states at the Fermi level, averaged over about 0.1 eV, is 0.85 per eV per atom. Its spin polarisation is 36%, in favour of the minority spin."]}, "run_times": {"this_calculation": ["VASP, rev-vdW-DF2 single point, 10 runs: from 16 s (6 atoms, 6×6×6 k-mesh, light settings) to 4.9 min (12 atoms, 256 k-points, spin-polarised) on 16 vCPUs, summing to 17 min.", "VASP, rev-vdW-DF2 single point (24 atoms, 108 k-points, spin-polarised, light settings): 6.3 min on 32 vCPUs (Intel Xeon).", "The learned potential PET-OMat, finite-difference Hessian to precondition DFT's relaxation, 2 runs: 11 s (6 atoms) and 12 s (12 atoms) on 4 vCPUs (AMD EPYC).", "VASP, rev-vdW-DF2 relaxation, 2 runs (spin-polarised, 3 steps): 2.2 min (6 atoms, 6×6×6 k-mesh) and 10 min (12 atoms, 256 k-points) on 16 vCPUs (AMD EPYC).", "VASP, rev-vdW-DF2 single point with band energies (6 atoms, 8×8×8 k-mesh, bands at 51 k-points, spin-polarised): 74 s on 16 vCPUs (Intel Xeon).", "Together these used 12 vCPU-hours."]}}